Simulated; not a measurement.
{"formula": "EuZr(BO3)2", "space_group": "R-3", "property": "band gap", "method": {"name": "HSE06, without phonons or spin–orbit coupling", "program": "our DFT code", "known_error": "In our tests on three rock-salt chalcogenides of divalent europium, HSE06's gap was 1 to 1.5 eV narrower than the measured one, and we have no test on its other compounds."}, "notes": ["With divalent europium this gap depends on the code: VASP's is usually about 0.3 eV narrower than our DFT code's.", "HSE06 with spin–orbit coupling isn't set up here for magnets.", "Coordinates of k are in the reciprocal axes of the conventional cell.", "The remaining notes are on the crystal's structure and ground state.", "r²SCAN can make the volume of a compound of divalent Eu 5% too small.", "r²SCAN puts europium's filled 4f states too high, so the real gap may be much wider than r²SCAN's.", "r²SCAN can choose the wrong magnetic order, or give one to a crystal that really has none."], "caution": "The crystal's structure or ground state is in some doubt; see the notes after the results.", "structure": {"cell": {"a": 5.043, "c": 16.598}, "sites": [["Eu", "3a", 0, 0, 0], ["Zr", "3b", 0, 0, 0.5], ["B", "6c", 0, 0, 0.2406], ["O", "18f", 0.038, 0.4247, 0.9083]], "relaxed_in": "r²SCAN", "starting_structure": "a calculated one, made by putting other elements into a structure from the Materials Project or the Crystallography Open Database and relaxing it with the learned potential PET-OMat"}, "values": {"band_gap_eV": 2.66, "gap_type": "direct", "valence_top_at": "zone-boundary point k = (0, 0.5, 1)", "conduction_bottom_at": "zone-boundary point k = (0, 0.5, 1)", "least_direct_gap_eV": 2.66, "band_gap_with_spin_orbit_eV": null}, "ground_state": {"method": "r²SCAN", "program": "our DFT code", "energy_above_hull_meV_per_atom": 0, "band_gap_eV": 0.69, "magnetic_order": "ferromagnetic", "kind_of_order_is_decided_in_this_method": false}, "notes_on_the_results": {"notes": ["Both edges belong to the majority spin.", "The remaining notes are on the crystal's structure and ground state.", "The magnetic order is undecided, since the lowest states are too close to rank with confidence.", "The gap depends on the order: in r²SCAN and on the same k-points, another state, with opposed spins and no net moment, has a gap that is 0.06 eV wider."]}, "run_times": {"this_property": ["Our DFT code, HSE06 single point (10 atoms, 4×4×4 k-mesh, spin-polarised): 11 s on 16 vCPUs (AMD EPYC)."]}}